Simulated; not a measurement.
{"material": "amorphous SiO₂/largely crystalline HfO₂ with an oxide layer of 75% In and 25% Lu", "family": "dipole layers between amorphous silica and largely crystalline hafnia", "design": {"dopant": "In", "codopant": "Lu", "share": 25}, "added_cations_1e14_per_cm2": {"In": 5.44, "Lu": 1.81}, "method": "Learned potentials made this structure. NEP89 quenched the two films, and PET-MAD relaxed them, and then, with every mass set to 25 u, melted the middle of the stack at 5000 K, held it at 3200 K for 4.5 ps, cooled it to 1400 K in 9 ps and then to 100 K, and relaxed it. r²SCAN at 500 eV (PAW, Γ point, dipole correction) then relaxed it for up to 12 steps, towards 0.12 eV/Å. Atoms tagged 0 stayed where the potentials put them, and those tagged 2 moved as one body. The undoped stacks' and crystalline oxides' values were calculated beforehand in the DFT code, with the same PAW files. A threshold shift is the vacuum step of a blank, which is the same stack with a layer of HfO₂, less this stack's.", "check_against_measurements": "This method missed its check: for six elements, differences between mean shifts were 0.32 V off, where 0.25 was allowed and predicting no change gives 0.44. That supports a large change's direction, and not its size. The other quantities are unchecked. No measured shift was compared for In. No measured shift was compared for Lu.", "limits": "There is no silicon channel, gate metal or fixed charge, and the layer was put at the interface by hand. The potentials have no explicit long-range electrostatics. PET-MAD's energies favour large dipoles more than r²SCAN's do, so it probably exaggerates differences between layers. The slab's free faces can set its gap. The melt's height is fixed by an assumed volume for each oxide, which the added thickness mostly repeats.", "note": "This is one small glass. Its step scatters from glass to glass by 0.6 to 1.2 V, depending on the layer, so only the mean of many is a prediction. A state's shares are as the DFT code divides it among the atoms, and another division would give other shares.", "zero_of_the_shifts": "The blank only adds HfO₂ to HfO₂, which should shift nothing, yet its vacuum step lies 0.26 ± 0.05 V from that of the stack with no layer, for an unknown cause. So the zero of these shifts is unsure by about that much, and those from the blank were mostly more negative than the measured ones. This layer's mean shift is negative from the blank and positive from the stack with no layer, so the calculation doesn't show which way it moves a threshold.", "threshold_shift_of_all_cells_V": {"mean": -0.205, "standard_error": 0.072, "cells": 127, "mean_from_the_stack_with_no_layer": 0.057}, "r2SCAN": {"vacuum_step_hafnia_less_silica_eV": -1.545, "slab_gap_eV": 3.518, "highest_filled_state_shares": {"O": 0.94, "Si": 0.0, "Hf": 0.02, "Lu": 0.02, "In": 0.02}, "lowest_empty_state_shares": {"O": 0.56, "Si": 0.03, "Hf": 0.05, "Lu": 0.05, "In": 0.32}, "threshold_shift_V": -0.295, "largest_force_left_eV_per_angstrom": 0.059, "dopants": {"In": {"effective_coordination_number": 4.59, "oxygen_bond_angstrom": 2.117, "share_of_its_oxygens_on_Si": 0.35, "share_of_its_oxygens_on_Hf": 0.7}, "Lu": {"effective_coordination_number": 4.79, "oxygen_bond_angstrom": 2.206, "share_of_its_oxygens_on_Si": 0.44, "share_of_its_oxygens_on_Hf": 0.67}}, "Si_O_Si_bridges": 42, "oxygens_on_one_Si": 13, "O_O_bonds": 0}, "structure_from_the_learned_potentials": {"cell_angstrom": [10.5, 10.5, 29.0], "elements": "O Si O Si O O Si Si O Si O Si O O O O Si O O O O Si Si O O O Si O O O O O Si O O O O Si O O O O Si O O Si Si Si O O O Si O O Si O O O O O O Si Si O O O O O Si Si Si Si O Hf O O Hf O O O Hf Hf O O O Hf O Hf O Hf O O Hf O O O O Hf O O O O O Hf Hf O O Hf Hf O O Hf Hf O Hf O O Hf O O O O O O O O Hf O Hf O Hf O O O O O O Hf O O O Hf Hf Hf O O O Lu O O O O O In O Lu In In In O In In O O", "tags": "00111000011111000101011110011001010101110110101111110011011000000000001111222222211212111121222212111111212122222222212111122221112212121111211111111111111111111111", "positions_angstrom": [[10.264, 2.8, 5.358], [2.263, 7.018, 6.902], [0.494, 10.172, 14.149], [7.526, 0.62, 12.29], [3.619, 7.35, 11.027], [3.798, 2.827, 8.147], [10.419, 5.594, 7.398], [8.931, 3.667, 5.866], [3.517, 6.931, 5.899], [1.567, 0.832, 14.092], [5.142, 1.649, 9.987], [3.674, 2.291, 9.681], [8.263, 4.208, 11.364], [5.065, 9.406, 10.45], [2.628, 7.058, 8.482], [5.298, 7.05, 7.723], [6.586, 6.3, 8.315], [8.314, 9.767, 12.877], [7.691, 7.498, 8.38], [8.82, 6.655, 10.58], [1.378, 5.684, 6.719], [5.638, 2.002, 17.112], [4.242, 8.721, 11.65], [9.128, 2.356, 9.774], [0.596, 10.492, 10.953], [4.754, 1.205, 6.206], [3.985, 2.627, 6.543], [7.168, 0.307, 10.701], [4.368, 2.964, 16.349], [5.816, 10.239, 8.176], [1.142, 0.468, 5.988], [5.172, 8.597, 13.02], [9.658, 3.0, 8.428], [3.01, 9.731, 12.003], [2.437, 2.69, 5.994], [1.173, 2.089, 15.049], [10.167, 6.987, 8.174], [7.604, 5.622, 11.017], [3.047, 3.413, 10.661], [6.269, 0.77, 13.289], [7.506, 3.908, 5.08], [1.195, 8.1, 10.335], [5.823, 0.174, 9.785], [3.308, 9.922, 7.298], [0.325, 3.434, 11.431], [5.055, 7.336, 6.136], [0.437, 9.413, 9.778], [9.045, 7.52, 9.22], [6.537, 5.609, 9.78], [8.676, 1.814, 12.285], [9.379, 9.038, 9.613], [1.812, 4.19, 11.444], [1.452, 8.335, 6.394], [1.031, 9.946, 8.394], [2.329, 6.977, 10.086], [2.717, 1.011, 10.001], [5.306, 8.948, 5.912], [1.718, 5.567, 10.566], [6.851, 6.186, 12.305], [5.923, 6.235, 5.27], [10.247, 4.506, 8.58], [1.723, 9.815, 6.973], [6.281, 4.722, 5.841], [6.855, 5.044, 7.331], [4.933, 3.802, 5.913], [8.547, 2.899, 7.249], [9.44, 5.187, 6.176], [0.447, 2.175, 7.843], [0.943, 2.064, 6.273], [4.836, 10.209, 6.87], [2.094, 0.427, 11.369], [9.272, 2.95, 11.28], [5.415, 2.909, 18.522], [0.865, 4.129, 18.517], [0.686, 6.458, 23.856], [0.68, 8.9, 23.918], [9.435, 2.512, 23.495], [2.431, 6.508, 21.898], [4.181, 6.457, 23.855], [2.432, 1.26, 21.914], [2.431, 7.754, 23.487], [2.655, 1.828, 16.522], [8.712, 7.537, 14.454], [9.432, 9.232, 22.105], [4.192, 5.748, 16.15], [5.934, 2.512, 23.496], [4.172, 0.421, 19.985], [6.246, 1.653, 19.928], [8.986, 8.313, 18.908], [2.496, 6.902, 19.827], [5.929, 6.512, 21.897], [1.889, 3.787, 16.674], [0.684, 5.095, 22.38], [2.432, 3.978, 22.098], [7.683, 8.9, 23.92], [0.683, 3.657, 23.914], [7.663, 0.096, 20.218], [9.432, 7.756, 23.488], [7.822, 2.748, 20.095], [6.53, 0.812, 18.103], [1.881, 0.522, 17.915], [6.227, 8.246, 18.352], [4.454, 8.518, 16.124], [9.678, 6.53, 15.959], [4.182, 10.347, 22.396], [0.662, 0.064, 20.209], [9.435, 6.508, 21.901], [2.269, 1.343, 19.798], [7.684, 10.348, 22.398], [5.934, 3.983, 22.101], [7.684, 1.215, 23.873], [2.433, 2.51, 23.496], [0.682, 10.347, 22.397], [9.436, 3.978, 22.096], [7.686, 5.094, 22.377], [0.686, 1.213, 23.872], [4.18, 8.898, 23.916], [9.428, 1.643, 19.709], [4.184, 1.212, 23.871], [4.179, 8.006, 19.884], [4.17, 5.405, 20.257], [10.101, 5.782, 17.943], [9.661, 3.071, 18.063], [5.934, 9.236, 22.108], [7.686, 3.657, 23.911], [5.933, 1.264, 21.914], [5.932, 7.754, 23.487], [2.794, 2.934, 18.685], [5.794, 6.673, 19.818], [9.471, 0.294, 18.137], [4.182, 5.094, 22.379], [2.431, 9.233, 22.105], [7.685, 5.87, 20.192], [9.433, 1.259, 21.915], [0.722, 7.883, 19.907], [7.681, 6.46, 23.851], [7.788, 5.804, 16.435], [7.739, 9.681, 18.056], [0.706, 5.318, 20.251], [0.669, 2.653, 20.011], [4.182, 3.655, 23.912], [9.538, 6.591, 19.744], [0.445, 9.29, 18.415], [4.041, 4.464, 17.763], [1.154, 6.404, 15.309], [10.279, 8.517, 16.612], [2.43, 5.694, 18.243], [5.987, 6.892, 16.53], [2.185, 4.459, 12.97], [2.997, 0.466, 14.844], [2.367, 8.396, 18.03], [1.913, 1.424, 12.619], [7.427, 9.529, 16.045], [1.231, 4.304, 14.726], [4.573, 0.672, 16.821], [5.044, 10.2, 14.713], [2.718, 7.218, 16.282], [7.32, 7.986, 12.943], [9.259, 9.528, 14.924], [5.674, 5.604, 18.174], [8.356, 3.774, 16.596], [4.277, 9.45, 18.234], [9.749, 4.573, 15.241], [6.892, 2.448, 16.191]]}, "structure_after_r2SCAN": {"cell_angstrom": [10.5, 10.5, 29.0], "elements": "O Si O Si O O Si Si O Si O Si O O O O Si O O O O Si Si O O O Si O O O O O Si O O O O Si O O O O Si O O Si Si Si O O O Si O O Si O O O O O O Si Si O O O O O Si Si Si Si O Hf O O Hf O O O Hf Hf O O O Hf O Hf O Hf O O Hf O O O O Hf O O O O O Hf Hf O O Hf Hf O O Hf Hf O Hf O O Hf O O O O O O O O Hf O Hf O Hf O O O O O O Hf O O O Hf Hf Hf O O O Lu O O O O O In O Lu In In In O In In O O", "tags": "00111000011111000101011110011001010101110110101111110011011000000000001111222222211212111121222212111111212122222222212111122221112212121111211111111111111111111111", "positions_angstrom": [[10.264, 2.8, 5.358], [2.263, 7.018, 6.902], [0.505, 10.541, 14.034], [7.564, 0.779, 12.146], [3.626, 7.452, 11.014], [3.798, 2.827, 8.147], [10.419, 5.594, 7.398], [8.931, 3.667, 5.866], [3.517, 6.931, 5.899], [1.599, 1.176, 13.99], [5.149, 1.693, 9.987], [3.681, 2.314, 9.668], [8.276, 4.303, 11.384], [5.134, 9.482, 10.479], [2.628, 7.058, 8.482], [5.298, 7.05, 7.723], [6.586, 6.3, 8.315], [8.319, 9.928, 12.737], [7.691, 7.498, 8.38], [8.824, 6.721, 10.581], [1.378, 5.684, 6.719], [5.8, 2.448, 16.852], [4.247, 8.819, 11.643], [9.157, 2.423, 9.807], [0.594, 10.554, 10.94], [4.754, 1.205, 6.206], [3.985, 2.627, 6.543], [7.248, 0.433, 10.563], [4.526, 3.39, 16.067], [5.816, 10.239, 8.176], [1.142, 0.468, 5.988], [5.177, 8.737, 13.009], [9.658, 3.0, 8.428], [3.02, 9.836, 11.995], [2.437, 2.69, 5.994], [1.26, 2.477, 14.903], [10.167, 6.987, 8.174], [7.602, 5.707, 11.033], [3.056, 3.463, 10.599], [6.268, 0.975, 13.071], [7.506, 3.908, 5.08], [1.196, 8.151, 10.348], [5.851, 0.239, 9.753], [3.308, 9.922, 7.298], [0.353, 3.57, 11.451], [5.055, 7.336, 6.136], [0.429, 9.452, 9.784], [9.051, 7.55, 9.204], [6.539, 5.642, 9.794], [8.726, 1.937, 12.279], [9.379, 9.071, 9.59], [1.863, 4.271, 11.388], [1.452, 8.335, 6.394], [1.031, 9.946, 8.394], [2.34, 7.046, 10.08], [2.724, 1.032, 9.942], [5.306, 8.948, 5.912], [1.728, 5.633, 10.512], [6.866, 6.32, 12.311], [5.923, 6.235, 5.27], [10.247, 4.506, 8.58], [1.723, 9.815, 6.973], [6.281, 4.722, 5.841], [6.855, 5.044, 7.331], [4.933, 3.802, 5.913], [8.547, 2.899, 7.249], [9.44, 5.187, 6.176], [0.447, 2.175, 7.843], [0.943, 2.064, 6.273], [4.836, 10.209, 6.87], [2.094, 0.504, 11.326], [9.313, 3.077, 11.284], [5.615, 3.422, 18.224], [1.067, 4.635, 18.316], [0.873, 7.062, 23.642], [0.868, 9.503, 23.704], [9.622, 3.115, 23.281], [2.618, 7.111, 21.684], [4.368, 7.06, 23.641], [2.62, 1.863, 21.7], [2.618, 8.357, 23.273], [2.801, 2.273, 16.316], [8.633, 7.878, 14.431], [9.619, 9.836, 21.891], [4.405, 6.212, 15.852], [6.121, 3.115, 23.282], [4.361, 0.977, 19.803], [6.425, 2.203, 19.691], [9.146, 8.833, 18.763], [2.664, 7.41, 19.597], [6.116, 7.115, 21.683], [2.069, 4.252, 16.457], [0.872, 5.698, 22.166], [2.619, 4.581, 21.884], [7.87, 9.503, 23.706], [0.87, 4.26, 23.7], [7.843, 0.663, 19.997], [9.619, 8.359, 23.274], [8.008, 3.287, 19.82], [6.67, 1.298, 17.89], [2.069, 0.993, 17.737], [6.412, 8.745, 18.178], [4.594, 8.943, 15.986], [9.816, 6.954, 15.829], [4.37, 10.95, 22.182], [0.827, 0.613, 20.0], [9.622, 7.111, 21.687], [2.454, 1.871, 19.591], [7.871, 10.951, 22.184], [6.121, 4.586, 21.887], [7.871, 1.818, 23.659], [2.62, 3.113, 23.282], [0.87, 10.95, 22.182], [9.623, 4.581, 21.882], [7.873, 5.697, 22.163], [0.873, 1.816, 23.658], [4.368, 9.502, 23.702], [9.622, 2.171, 19.481], [4.371, 1.816, 23.657], [4.335, 8.543, 19.663], [4.339, 5.975, 20.082], [10.314, 6.273, 17.767], [9.889, 3.55, 17.834], [6.121, 9.84, 21.894], [7.873, 4.26, 23.696], [6.12, 1.867, 21.7], [6.119, 8.358, 23.273], [3.003, 3.431, 18.463], [5.964, 7.192, 19.598], [9.638, 0.798, 17.917], [4.369, 5.697, 22.165], [2.619, 9.836, 21.891], [7.858, 6.396, 19.99], [9.621, 1.862, 21.701], [0.9, 8.414, 19.704], [7.868, 7.063, 23.637], [7.972, 6.196, 16.42], [7.902, 10.184, 17.881], [0.925, 5.867, 20.038], [0.869, 3.19, 19.806], [4.369, 4.258, 23.698], [9.716, 7.113, 19.546], [0.612, 9.791, 18.208], [4.225, 4.928, 17.446], [1.276, 6.834, 15.111], [10.35, 8.955, 16.448], [2.644, 6.185, 17.997], [6.209, 7.371, 16.303], [2.341, 4.595, 12.869], [3.029, 0.802, 14.731], [2.502, 8.868, 17.796], [1.976, 1.618, 12.477], [7.482, 9.971, 15.896], [1.311, 4.719, 14.556], [4.707, 1.126, 16.61], [5.067, 10.528, 14.549], [2.874, 7.63, 16.078], [7.314, 8.161, 12.834], [9.258, 9.896, 14.758], [5.775, 6.137, 17.953], [8.507, 4.168, 16.404], [4.423, 9.939, 18.026], [9.844, 5.015, 15.036], [7.059, 2.853, 15.914]]}, "run_times": ["melt and quench of 2 cells with the learned potential PET-MAD, 64 runs (164 atoms): 2,206 to 5,253 s each on 4 vCPUs (AMD EPYC, Intel Xeon).", "r²SCAN relaxation, 128 runs (164 atoms): 121 to 874 s each on 16 vCPUs (AMD EPYC, Intel Xeon).", "HSE06 single point, 4 runs (164 atoms): 380 to 559 s each on 16 vCPUs (AMD EPYC)."]}